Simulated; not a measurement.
{"material": "amorphous HfAl₂O₅", "defect": "Ni in place of Al", "method": "These results are calculated by density functional theory, in the hybrid HSE06 unless a key names another functional. The film is modelled by 6 periodic cells, with no surface, which were chosen from 8 for a low energy and a wide gap. First the learned potential PET-MAD-S 1.6 quenched them from the melt at about 70 K/ps, with springs to keep hot anions from pairing. r²SCAN then aged each by keeping whichever of over 100 local disturbances lowered it, and r²SCAN+rVV10 relaxed it to zero stress. Plain r²SCAN then relaxed its atoms once more. Each site is a random Al atom of a cell. The film only relaxes about the defect, and isn't melted or annealed with it, so an impurity that was there during growth may be bonded otherwise. Our plane-wave PAW DFT code relaxed each charge at fixed volume and spin, first in r²SCAN (500 eV) from distorted starts and from the neighbouring charges' structures, and then in HSE06 (450 eV) from the best of those, at the k-point (¼, ¼, ¼), with Γ too for the band edges. Spin–orbit coupling and zero-point motion are left out. Charged cells have Kumagai and Oba's correction, and vertical levels that of Gake et al., both in our own code, with the film's dielectric constants from perturbation theory in r²SCAN, at Γ in one to three of its cells.", "known_error": "In our tests, mostly on vacancies, H and main-group guests in oxides and nitrides, a site's thermodynamic level in HSE06 moved by 0.05 eV in VASP at the same structures (root mean square), by 0.2 in a cell four times as large, and by 0.2 with 60% more starts, which moved a mean of six sites by 0.1. Most hardly moved, and a few by 1 eV or more. Those starts moved HSE06's vertical levels by 0.4 eV, and formation energies in both HSE06 and r²SCAN by 0.2, apart from two sites in Si₃N₄. Where we compared them, HSE06's gaps of such cells lay from about 1.5 eV under measured ones (SiO₂ and AlN) to about 1 over (Nb₂O₅), so whether a level near an edge is in a real film's gap isn't settled.", "check_against_measurements": "In HSE06, eleven vertical levels in amorphous oxides were 0.9 eV from measured absorption, photoemission and detrapping energies (root mean square), which misses our bar of 0.6, though an absorption also has the attraction that these leave out. The error in a change was 1.2 eV, against 2.1 for predicting none. HSE06's thermodynamic levels in two silicate glasses failed against redox potentials in melts: under 80% of pairs were in order, and changes were worse than predicting none. A melt compensates each charge and these cells don't, and the errors follow the defect's charge, by about 1 eV for each unit.", "definitions": "A level is the Fermi level at which two relaxed charges are equal in energy, whatever barrier lies between them. A vertical level keeps the atoms of its first charge, and has no attraction between electron and hole. Each method's edges are its own highest filled and lowest empty levels of the same cell with nothing added. They can be tail states, and they and the film's own traps can lie on the miscoordinated atoms that a fast quench leaves. U is the level at which a charge gains an electron less that at which it loses one. It is given only at sites where every carrier is on or beside the defect, and the spin on the Ni changes in both steps with no bond between anions made or broken, so its mean needn't be the difference of the mean levels. A carrier counts as spread if under about half of it lies in a sphere of 15 atoms' volume. So small a cell can't hold a shallow, hydrogen-like state. A state with no unpaired electron is spin-restricted. Each method has its own state of each charge, which is the lowest that it found, except that one with a spread carrier has to be 0.7 eV lower to count, and one with a carrier trapped elsewhere 0.5 eV. Charges that weren't tried can be lower, as the film itself can trap further carriers. A bond is any contact within 0.45 Å of the covalent radii's sum that no third atom bridges at over 80°. Formation energies have the Fermi level at the method's own valence edge, and exchange atoms with fcc Ni and fcc Al. They leave out what the glass itself gained, where undoing the defect shows a gain. If the Ni held all the change, its formal valence would be the charge plus 3. An atom's spin or share is that in its Voronoi cell.", "charges_tried": ["+1", "0", "−1", "−2"], "site": "5 of 6", "place_angstrom": [0.28, 8.64, 10.12], "bonds_of_the_Al_that_was_there_in_r2scan": "O at 1.76, O at 1.80, O at 1.81, O at 1.88, O at 2.11 Å", "the_host_cells_atoms_by_number_of_bonds_in_r2scan": {"Al": {"4": 15, "5": 12, "6": 1}, "Hf": {"5": 1, "6": 10, "7": 3}, "O": {"2": 6, "3": 56, "4": 8}}, "structure_before_relaxing_made_from_the_r2scan_host": {"lattice_angstrom": [[10.618, 0.159, -0.004], [0.159, 11.308, 0.23], [-0.005, 0.229, 10.898]], "positions_angstrom": {"Al1": [0.99, 9.96, 5.15], "Al2": [2.52, 11.26, 3.13], "Al3": [4.6, 9.72, 4.42], "Al4": [9.24, 10.96, 9.61], "Al5": [4.25, 2.27, 3.97], "Al6": [3.45, 5.4, 7.94], "Al7": [0.37, 10.29, 1.71], "Al8": [7.95, 9.86, 1.03], "Al9": [1.33, 5.86, 6.26], "Al10": [2.02, 4.98, 10.68], "Al11": [8.77, 0.58, 6.3], "Al12": [4.76, 6.37, 10.6], "Al13": [8.96, 1.45, 0.62], "Al14": [5.3, 5.09, 2.77], "Al15": [1.32, 0.73, 10.4], "Al16": [6.18, 1.04, 2.01], "Al17": [4.34, 3.21, 1.13], "Al18": [1.11, 1.17, 5.49], "Al19": [1.08, 3.37, 8.15], "Al20": [9.32, 8.65, 3.55], "Al21": [3.36, 9.65, 9.55], "Al22": [10.14, 5.83, 8.77], "Al23": [3.46, 7.29, 4.1], "Al24": [6.49, 0.38, 4.96], "Al25": [2.28, 7.64, 0.85], "Al26": [2.99, 8.5, 6.92], "Al27": [2.62, 1.19, 8.22], "Hf28": [7.99, 7.47, 10.2], "Hf29": [9.93, 8.75, 7.07], "Hf30": [6.82, 5.94, 7.63], "Hf31": [9.13, 1.92, 3.62], "Hf32": [6.51, 9.34, 7.4], "Hf33": [1.32, 2.82, 2.35], "Hf34": [6.52, 7.05, 4.59], "Hf35": [5.72, 0.67, 9.84], "Hf36": [5.57, 2.73, 7.17], "Hf37": [8.48, 2.88, 8.6], "Hf38": [5.12, 9.12, 1.51], "Hf39": [1.18, 5.87, 3.1], "Hf40": [9.1, 4.32, 5.71], "Hf41": [8.8, 5.41, 2.33], "O42": [9.84, 7.03, 2.91], "O43": [-0.4, 8.75, 5.03], "O44": [10.76, 5.18, 5.09], "O45": [4.16, 9.29, 8.01], "O46": [4.97, 4.94, 0.99], "O47": [6.89, 5.74, 3.03], "O48": [3.45, 5.52, 9.72], "O49": [10.42, 11.64, 10.9], "O50": [6.49, 10.65, 1.79], "O51": [8.18, 5.79, 0.59], "O52": [8.33, 10.14, 6.82], "O53": [2.52, 7.51, 2.63], "O54": [5.89, 7.5, 6.52], "O55": [1.64, 2.17, 9.41], "O56": [6.76, 1.24, 6.45], "O57": [10.59, 6.75, 7.27], "O58": [5.05, 4.78, 7.62], "O59": [10.23, 1.65, 1.87], "O60": [4.64, 5.96, 4.13], "O61": [2.31, 4.28, 3.22], "O62": [3.49, 8.68, 5.24], "O63": [6.07, 6.77, 9.51], "O64": [2.81, 6.82, 7.22], "O65": [4.97, 3.37, 2.82], "O66": [10.62, 11.42, 5.97], "O67": [7.7, 8.43, 4.06], "O68": [5.77, 10.23, 5.6], "O69": [8.99, 0.97, 8.14], "O70": [7.84, 5.96, 5.76], "O71": [7.95, 7.96, 8.06], "O72": [8.13, 0.37, 4.42], "O73": [9.1, 2.97, 10.39], "O74": [4.14, 7.57, 0.55], "O75": [10.39, 9.83, 8.73], "O76": [0.83, 8.78, 0.91], "O77": [2.26, -0.05, 4.84], "O78": [2.14, 8.4, 9.92], "O79": [8.38, 5.52, 8.87], "O80": [8.55, 3.84, 3.77], "O81": [9.14, 2.3, 5.74], "O82": [1.06, 10.2, 3.36], "O83": [5.16, 8.28, 3.45], "O84": [6.88, 8.38, 0.8], "O85": [0.81, 4.68, 9.48], "O86": [9.29, 9.92, 2.24], "O87": [1.63, 1.9, 6.98], "O88": [1.64, 6.0, 0.91], "O89": [4.33, 1.43, 8.38], "O90": [7.76, 1.75, 1.97], "O91": [5.18, 1.71, 0.68], "O92": [10.57, 4.48, 2.12], "O93": [4.48, 10.43, 10.74], "O94": [1.75, 0.12, 1.15], "O95": [4.0, 10.35, 2.89], "O96": [7.82, 0.41, 10.65], "O97": [10.08, 7.26, 9.83], "O98": [0.55, 2.11, 4.11], "O99": [2.31, 11.07, 9.36], "O100": [10.04, 3.94, 7.63], "O101": [2.12, 4.47, 7.22], "O102": [8.93, 9.39, 10.57], "O103": [7.35, 3.9, 7.08], "O104": [2.63, 3.32, 0.68], "O105": [5.53, 1.03, 3.66], "O106": [4.38, 2.61, 5.63], "O107": [2.01, 6.57, 4.81], "O108": [2.95, 1.66, 2.95], "O109": [6.58, 10.49, 9.0], "O110": [6.56, 2.34, 9.05], "O111": [1.36, 9.09, 6.71], "Ni112": [0.28, 8.64, 10.12]}}, "gap_in_hse06_ev": 5.74, "gap_in_r2scan_ev": 4.64, "levels": [{"charges": "+1/0", "above_valence_edge_in_hse06_ev": 0.91, "below_conduction_edge_in_hse06_ev": 4.83, "above_valence_edge_in_r2scan_ev": 0.66}, {"charges": "0/−1", "above_valence_edge_in_hse06_ev": 1.92, "below_conduction_edge_in_hse06_ev": 3.82, "above_valence_edge_in_r2scan_ev": 1.59}, {"charges": "−1/−2", "above_valence_edge_in_hse06_ev": 5.2, "below_conduction_edge_in_hse06_ev": 0.54, "above_valence_edge_in_r2scan_ev": 4.23}], "vertical_levels": [{"from_charge": "+1", "to_charge": "0", "above_valence_edge_in_hse06_ev": 2.54, "below_conduction_edge_in_hse06_ev": 3.2}, {"from_charge": "0", "to_charge": "+1", "above_valence_edge_in_hse06_ev": -0.33, "below_conduction_edge_in_hse06_ev": 6.07, "notes_on_hse06": ["Here it lies within the valence band."]}, {"from_charge": "0", "to_charge": "−1", "above_valence_edge_in_hse06_ev": 3.12, "below_conduction_edge_in_hse06_ev": 2.62}, {"from_charge": "−1", "to_charge": "0", "above_valence_edge_in_hse06_ev": 0.78, "below_conduction_edge_in_hse06_ev": 4.96}, {"from_charge": "−1", "to_charge": "−2", "above_valence_edge_in_hse06_ev": 6.7, "below_conduction_edge_in_hse06_ev": -0.95, "notes_on_hse06": ["Here it lies within the conduction band."]}, {"from_charge": "−2", "to_charge": "−1", "above_valence_edge_in_hse06_ev": 3.33, "below_conduction_edge_in_hse06_ev": 2.41}], "u_by_charge_in_hse06_ev": {"0": 1.01, "−1": 3.28}, "states_in_hse06": [{"charge": "+1", "unpaired_electrons": 0, "carriers": "on or beside the defect", "lowest_of_the_charges_tried_at_fermi_levels": "below 0.91 eV", "formation_energy_in_r2scan_ev": 5.4, "correction_included_in_hse06_ev": 0.16, "bonds_of_the_added_Ni": "O at 1.83, O at 1.86, O at 1.88, O at 1.89, O at 1.90, O at 1.91 Å", "other_minima": [{"uncorrected_energy_over_this_in_hse06_ev": 0.02, "unpaired_electrons": 2}, {"uncorrected_energy_over_this_in_hse06_ev": 0.03, "unpaired_electrons": 4}], "unpaired_electrons_tried_in_either_method": [0, 2, 4], "starts": {"HSE06": 6, "r²SCAN": 17}, "largest_force_ev_per_angstrom": 0.012, "relaxed_positions_of_atoms_that_moved_over_0.15_angstrom": {"Al4": [8.68, 10.82, 9.3], "Al7": [0.09, 10.31, 1.83], "Al13": [8.69, 1.46, 0.68], "Al20": [9.29, 8.47, 3.59], "Al22": [10.23, 6.04, 8.86], "Al25": [2.12, 7.63, 0.88], "Hf33": [1.46, 2.72, 2.22], "O42": [9.82, 6.84, 2.99], "O49": [10.79, 11.04, 10.88], "O59": [9.87, 0.91, 1.84], "O67": [7.72, 8.37, 4.22], "O73": [9.25, 2.84, 10.46], "O74": [4.02, 7.68, 0.43], "O75": [10.13, 9.87, 8.67], "O76": [0.61, 8.6, 1.17], "O78": [1.93, 8.67, 10.11], "O79": [8.51, 5.62, 8.91], "O86": [9.14, 9.71, 2.32], "O90": [7.6, 1.96, 1.98], "O92": [10.57, 4.27, 2.1], "O94": [1.79, 0.71, 1.2], "O97": [10.12, 7.48, 9.9], "O98": [0.53, 1.89, 3.89], "O100": [10.05, 3.8, 7.59], "O106": [4.5, 2.78, 5.64], "O108": [3.0, 1.69, 3.12], "O109": [6.82, 10.55, 9.0], "Ni112": [0.08, 9.08, 10.32]}}, {"charge": "0", "unpaired_electrons": 3, "carriers": "on or beside the defect", "lowest_of_the_charges_tried_at_fermi_levels": "above 0.91 eV and below 1.92 eV", "formation_energy_in_r2scan_ev": 6.07, "bonds_of_the_added_Ni": "O at 1.81, O at 1.86, O at 1.87, O at 1.99, O at 2.18 Å", "atoms_with_most_spin": [{"atom": "Ni112", "spin": 2.1}, {"atom": "O97", "spin": 0.25, "from_the_added_atom_angstrom": 1.8, "bonds": "Al at 1.80, Ni at 1.81, Hf at 2.12 Å"}, {"atom": "O76", "spin": 0.2, "from_the_added_atom_angstrom": 1.9, "bonds": "Al at 1.78, Al at 1.84, Ni at 1.86 Å"}, {"atom": "O75", "spin": 0.19, "from_the_added_atom_angstrom": 1.9, "bonds": "Al at 1.83, Ni at 1.87, Hf at 2.03 Å"}], "other_minima": [{"uncorrected_energy_over_this_in_hse06_ev": 0.03, "unpaired_electrons": 1}], "unpaired_electrons_tried_in_either_method": [1, 3], "starts": {"HSE06": 2, "r²SCAN": 13}, "largest_force_ev_per_angstrom": 0.019}, {"charge": "−1", "unpaired_electrons": 2, "carriers": "on or beside the defect", "lowest_of_the_charges_tried_at_fermi_levels": "above 1.92 eV and below 5.20 eV", "formation_energy_in_r2scan_ev": 7.66, "correction_included_in_hse06_ev": 0.06, "bonds_of_the_added_Ni": "O at 1.94, O at 1.94, O at 1.98, O at 2.04, O at 2.22 Å", "atoms_with_most_spin": [{"atom": "Ni112", "spin": 1.74}], "unpaired_electrons_tried_in_either_method": [0, 2], "starts": {"HSE06": 1, "r²SCAN": 13}, "largest_force_ev_per_angstrom": 0.018, "relaxed_positions_of_atoms_that_moved_over_0.15_angstrom": {"O74": [4.23, 7.51, 0.65], "O75": [10.27, 9.93, 8.59], "O76": [1.02, 8.85, 1.02], "O78": [2.35, 8.37, 9.97]}}, {"charge": "−2", "unpaired_electrons": 1, "carriers": "on or beside the defect", "lowest_of_the_charges_tried_at_fermi_levels": "above 5.20 eV", "formation_energy_in_r2scan_ev": 11.89, "correction_included_in_hse06_ev": 0.36, "bonds_of_the_added_Ni": "O at 1.94, O at 1.98, O at 1.98 Å", "atoms_with_most_spin": [{"atom": "Ni112", "spin": 1.0}], "other_minima": [{"uncorrected_energy_over_this_in_hse06_ev": 0.76, "unpaired_electrons": 3, "carriers": "some trapped elsewhere in the film"}], "unpaired_electrons_tried_in_either_method": [1, 3], "starts": {"HSE06": 2, "r²SCAN": 15}, "largest_force_ev_per_angstrom": 0.015, "relaxed_positions_of_atoms_that_moved_over_0.15_angstrom": {"Al21": [3.52, 9.66, 9.55], "O74": [4.28, 7.46, 0.79], "O75": [10.24, 10.01, 8.59], "O76": [1.32, 9.09, 0.88], "O78": [2.63, 8.22, 9.93], "O84": [6.9, 8.34, 0.96], "O86": [9.35, 9.79, 2.18], "O94": [1.72, 0.44, 1.22], "O102": [8.63, 9.5, 10.45], "O107": [2.09, 6.43, 4.83], "O109": [6.5, 10.58, 8.89], "Ni112": [0.73, 8.55, 9.52]}}]}